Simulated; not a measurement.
{"formula": "NaO2", "space_group": "Pbca", "property": "relaxed structure and formation energy", "method": {"name": "r²SCAN", "program": "dft", "known_error": "On oxides and halides in our tests, it missed measured formation enthalpies by 0.07 eV per atom and volumes by 1% on average. Its competing phases and elements may have used one too. Put on one zero, their energies agreed within 0.13 meV per atom in nine of ten, but about one magnetic run in fifty ended in another state."}, "notes": ["A learned potential took the relaxation's first steps, and DFT finished it. No distortion of lower symmetry was looked for, except any that an order of spins or orbitals brings, so the crystal may be unstable against one.", "The hull is built from a list of measured and predicted phases of these elements, in the same method. Most of those were relaxed by a learned potential and then loosely by DFT, which in a few left the potential's cell as it was.", "The crystal's structure is within 0.1 Å of space group Cmce.", "The formation energy is relative to bcc Na and O₂ molecules.", "Where the moments lie on non-metals, the gap in r²SCAN can be far narrower than a hybrid functional's.", "r²SCAN can choose the wrong magnetic order, or give one to a crystal that really has none."], "caution": "Some of these results are doubtful; see the notes after them.", "structure": {"cell": {"a": 4.826, "b": 5.623, "c": 5.623}, "sites": [["Na", "4a", 0, 0, 0], ["O", "8c", 0.0039, 0.0858, 0.4177]], "relaxed_in": "r²SCAN", "before_relaxation": {"source": "a calculated one from the Materials Project", "space_group": "Pa-3", "cell": {"a": 5.523}, "sites": [["Na", "4a", 0, 0, 0], ["O", "8c", 0.4292, 0.4292, 0.4292]]}}, "values": {"formation_energy_eV_per_atom": -0.854, "energy_above_hull_meV_per_atom": 0, "cohesive_energy_eV_per_atom": 3.11, "band_gap_eV": 0.21, "density_g_per_cm3": 2.39, "volume_Å3_per_atom": 12.72, "magnetic_order": "ferromagnetic", "kind_of_order_is_decided_in_this_method": false, "net_moment_μB_per_formula_unit": 1.0, "dimensions_of_bonding": 3, "is_polar": false, "nearest_neighbours_Å": {"O–O": 1.34, "Na–O": 2.37}, "neighbours": {"Na": "8 O at 2.37 to 2.52 Å", "O": "1 O at 1.34 Å and 4 Na at 2.37 to 2.52 Å"}, "shortest_distances_of_other_pairs_Å": {"Na–Na": 3.7}, "lowest_mixture_of_other_formulas": [{"formula": "Na4(O2)3", "space_group": "Cc", "share_of_atoms": 0.833, "formation_energy_eV_per_atom": -0.985, "structure_is_by_analogy": true}, {"formula": "O2", "space_group": "C2/m", "share_of_atoms": 0.167, "formation_energy_eV_per_atom": -0.028, "structure_is_from": "the Materials Project"}], "energy_above_that_mixture_meV_per_atom": -29}, "measured": ["Measured on NaO2 (Fm-3m): density 2.2 g/cm³.", "Measured on NaO2 (cubic, Fm-3m): density 2.21 g/cm³ (calculated from lattice constants, X-ray).", "Measured on NaO2 (Fm-3m): formation enthalpy -260.2 kJ/mol (298 K).", "Measured on NaO2 (Fm-3m): formation enthalpy -259 kJ/mol (298 K).", "Measured on NaO2 (Pnnm): volume 13.53 Å³/atom (diffraction)."], "notes_on_the_results": {"notes": ["The crystal's relaxation moved far from the starting structure.", "The crystal's relaxation began in space group Pa-3 with 12 atoms in the primitive cell, and didn't keep that symmetry.", "Through its 8 O, Na shares edges with 10 Na, and corners with 4 Na.", "Another structure of this formula, a measured one (COD 4124631) in space group Pnnm, lies 2 meV per atom below the crystal, which counts as a tie, and its volume is about 4% larger.", "The magnetic order is undecided, since an order that lay near or below parallel spins in rougher runs has no final run on this structure.", "The gap depends on the magnetic order: on the k-points of the final runs in r²SCAN, an order with opposed spins at +3.5 meV per O has a gap about 0.4 eV wider than the given order's.", "Whether the band gap is direct is left open, since the calculated cell is nearly 2 copies of a smaller one, whose bands it folds together."]}, "run_times": {"relaxation_and_ground_state": ["r²SCAN single point, 7 runs (12 atoms): from 7 s (250 k-points, light settings) to 21 s (250 k-points, spin-polarised, light settings) on 4 vCPUs (AMD EPYC), summing to 73 s.", "r²SCAN single point, 14 runs (spin-polarised): from 6 s (12 atoms, 9×9×9 k-mesh) to 62 s (24 atoms, 128 k-points, light settings) on 16 vCPUs (AMD EPYC), summing to 5.8 min.", "r²SCAN relaxation, 10 runs (spin-polarised): from 7 s (12 atoms, 250 k-points, 5 steps) to 74 s (12 atoms, 250 k-points, 12 steps) on 16 vCPUs (AMD EPYC), summing to 5.1 min.", "r²SCAN single point with band energies, 2 runs (12 atoms, 250 k-points, spin-polarised): 9 s (bands at 12 k-points) and 21 s (bands at 165 k-points) on 16 vCPUs (AMD EPYC).", "Together these used 3.1 vCPU-hours."]}}